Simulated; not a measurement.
{"formula": "SrF2", "space_group": "Fm-3m", "property": "the elastic constants, and the bulk, shear and Young's moduli", "method": {"name": "small strains, starting from the crystal as relaxed in LAK", "program": "VASP 6.6.1", "run_in": "LAK", "as_run": ["The strained cells have a finer grid for the orbitals than the relaxation had (PREC = Accurate).", "VASP strained the relaxed crystal, in LAK."], "in_general": "The cell is strained slightly along each independent direction, its atoms are relaxed, and the elastic constants are read from the stresses, in the ground state's own method and magnetic order. The moduli are Hill's means for a dense polycrystal at 0 K. They say how a perfect crystal gives at first, and nothing of when it yields or breaks. Our DFT code, VASP or ABINIT gives the forces and stresses, and our own scripts fit the constants to them. Outside our DFT code they also relax the atoms, and they correct VASP's stress for its cutoff."}, "notes": ["VASP strained the relaxed crystal, in LAK."], "values": {"bulk_modulus_in_GPa": 80, "shear_modulus_in_GPa": 36, "Young's_modulus_in_GPa": 93}, "structure": {"cell": {"a": 5.814}, "sites": [["Sr", "4a", 0, 0, 0], ["F", "8c", 0.25, 0.25, 0.25]], "relaxed_in": "LAK", "starting_structure": "a measured one from the Crystallography Open Database"}, "notes_on_the_results": {"notes": ["Elastic constants in GPa (atoms relaxed under strains of about 1%): C₁₁ = 131, C₁₂ = 53.8, C₄₄ = 33.8.", "A polycrystal, by Hill's mean: bulk modulus 79.6 GPa, shear modulus 35.6 GPa, Young's modulus 93.1 GPa, Poisson's ratio 0.31.", "The strained cells have a finer grid for the orbitals than the relaxation had (PREC = Accurate).", "Each strained cell's stress is from a further run on its relaxed atoms, which was restarted until that stress changed by under 0.004 GPa."]}, "run_times": {"this_calculation": ["The learned potential PET-OMat, finite-difference Hessian to precondition DFT's relaxation, 2 runs (3 atoms): 7 to 11 s each on 4 vCPUs (AMD EPYC).", "VASP, LAK relaxation in a fixed cell for the elastic constants, 2 runs (3 atoms, 7×7×7 k-mesh, 3 steps): 2.2 to 2.5 min each on 4 vCPUs (AMD EPYC).", "VASP, LAK single point for the elastic constants, 2 runs (3 atoms, 7×7×7 k-mesh, restarted until its stress was steady): 88 s to 1.7 min each on 4 vCPUs (AMD EPYC).", "Together these used 33 vCPU-minutes."]}}